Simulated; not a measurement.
{"material": "A free film of rock salt (Fm-3m) GaN with (100) faces, 8 layers of cations thick, at its crystal's own lattice, bare", "series": ["A free film of a compound in the phase rock salt (Fm-3m) with (100) faces, 8 layers of cations thick, at its crystal's own lattice, bare. What changes is the compound.", "A free film of GaN, about 1.5 nm thick, at its crystal's own lattice, bare. What changes is the phase and its face.", "A free film of rock salt (Fm-3m) GaN with (100) faces, at its crystal's own lattice, bare. What changes is the thickness."], "method": "Plane-wave PAW DFT in VASP 6.6.1, with static nuclei and a 600 eV cutoff, on a neutral periodic film of Ga8N8 with 14 Å of vacuum and a dipole correction. It was cut from the crystal's r²SCAN+rVV10 structure (indexed on a cell of 4.218, 4.218 and 4.218 Å at 90.0°, 90.0° and 90.0°), with a face of 2.982 × 2.982 Å at 90.0°. Energies are on a 4×5 k-mesh that is shifted off Γ. Levels are on a 6×6 one with Γ, which can miss a band's edge, and so are HSE06's energies, as differences from r²SCAN+rVV10's. One-shot HSE06 is HSE06's energy and levels on r²SCAN+rVV10's orbitals, without self-consistency. There is no vibrational energy, substrate or electrode. The learned potential PET-MAD, with an electrostatic term of ours, relaxed 114 arrangements of a face on 1 cut between the layers of cations, with the inside held, and then 10 whole films. With its steps, r²SCAN+rVV10 relaxed 1 structure. No larger cell was searched, and no other phase unless the film fell into it. Every atom was free, with no symmetry. The other functionals' values are single points on that structure and on its crystal's. By our own marks, a film keeps its phase if at most a twentieth of its middle layers' bonds break, as few are new, and as vectors they lie within 0.35 Å of the crystal's on average. A bond that moves by over 1.2 Å counts as broken.", "known_errors": ["r²SCAN+rVV10's bare surface energies, as means over Wulff shapes, against 17 measured on oxides, nearly all by calorimetry on powders: 28% off on average (our mark is 25%), and 7 are too large in size; the changes between them are 79% off (mark 50%), and 37 of 49 go the right way. This missed our marks. The measurements disagree too: monoclinic ZrO2 has 3.45 J/m² by its heat of solution (Radha et al., 2009), and 1.93 by that of adsorbing water (Drazin and Castro, 2015).", "r²SCAN+rVV10's shifts of the outer atoms, against 18 from diffraction on TiO2, Al2O3, MgO and ZnO: 64% off on average (our mark is 40%), and 12 are too large in size; 16 of 18 have the right sign. This missed our marks.", "The crystals' ionisation energies in HSE06, one-shot or self-consistent, against 9 from photoemission on oxides and GaN: 7% off on average (our mark is 10%), and 3 are too large in size; the changes between them are 71% off (mark 50%), and 24 of 27 go the right way. This missed our marks.", "A search with twice the effort, from another seed, found a lower form, by over 0.02 J/m², in 0 of 40 bare films that keep their phase. The largest gain was 0.00 J/m², or 0% of their mean surface energy.", "The records give the forms so found, but a film with no such start may have missed as much.", "In PBEsol, Quantum ESPRESSO's energies for each area differ from VASP's by 1.1% on average, in 82 of our bare films.", "On average over the 22 of our bare GaN films that had both, one-shot HSE06 differs from self-consistent HSE06 by 0.2% in the energy for each area, +0.15 eV (+2.4%) in the ionisation energy and -0.00 eV (-0.1%) in the gap."], "thickness_at_the_crystal's_density_nm": 1.69, "r²SCAN+rVV10_phase": "Of the 36 bonds that its middle has as cut, it has broken 0, and it has made 0 new. As vectors they lie 0.01 Å from the crystal's. The coordination there is 6.0. So it keeps its phase.", "energies": {"about": "The film's energy over that of its crystal, for the area of its two faces, so it's their mean.", "surface_energy_J_per_m2": {"r²SCAN+rVV10": 1.402, "r²SCAN": 1.093, "PBEsol": 1.047, "LDA": 1.251, "one-shot HSE06": 1.024, "spread_as_percent_of_the_main_value": 27}, "the_compound's_usual_phase": "wurtzite (P6₃mc)", "the_film's_energy_over_that_phase's_crystal_meV_per_cation": {"r²SCAN+rVV10": 1062.4, "r²SCAN": 1081.1, "PBEsol": 1018.5, "LDA": 1046.1, "one-shot HSE06": 1113.8}, "its_own_crystal's_part_of_that_meV_per_cation": {"r²SCAN+rVV10": 867.8, "r²SCAN": 929.5, "PBEsol": 873.2, "LDA": 872.5, "one-shot HSE06": 971.7}}, "r²SCAN+rVV10_stress": {"about": "The film's stress beyond its crystal's, as the mean of its two faces. It's positive where a face would shrink, and x is along the cell's first axis.", "surface_stress_N_per_m": {"xx": 4.14, "yy": 4.14, "xy": 0.0}}, "levels_eV": {"the_top's_vacuum_over_the_bottom's": {"r²SCAN+rVV10": 0.0, "r²SCAN": 0.0, "PBEsol": 0.0, "LDA": 0.0}, "about_the_edges": "Against the vacuum beside each face. The film's own edges are its last filled and first empty levels, wherever in the film they lie. The crystal's edges are those of the bulk, placed by the mean potential at the middle layers' cations, so they leave out surface states and confinement.", "the_film's_own_edges": {"r²SCAN+rVV10": {"top": {"ionisation_energy": 4.82, "electron_affinity": 4.23}, "bottom": {"ionisation_energy": 4.82, "electron_affinity": 4.23}, "gap": 0.59}, "one-shot HSE06": {"top": {"ionisation_energy": 5.28, "electron_affinity": 4.0}, "bottom": {"ionisation_energy": 5.28, "electron_affinity": 4.0}, "gap": 1.29}}, "the_crystal's_edges": {"r²SCAN+rVV10": {"top": {"ionisation_energy": 4.88, "electron_affinity": 3.77}, "bottom": {"ionisation_energy": 4.88, "electron_affinity": 3.77}, "gap": 1.11}, "one-shot HSE06": {"top": {"ionisation_energy": 5.35, "electron_affinity": 3.55}, "bottom": {"ionisation_energy": 5.35, "electron_affinity": 3.55}, "gap": 1.8}}}, "r²SCAN+rVV10_structure": {"about": "Coordinations are Hoppe's effective ones, with their weighted bond lengths. An anion's charge is Bader's, with its hydrogens'. A face's anions are those down to 1.2 Å under its outer layer of cations.", "space_group_within_0.05_A": "P4/nmm", "its_cut_leaves_two_like_faces": true, "the_crystal": {"coordination": 6.0, "bond_A": 2.109, "bader_charge_e": 1.73, "anions": ["1 N on 6 cations at 2.11 Å, -1.73 e"]}, "layers_of_cations_from_the_top": {"coordination": [5.0, 6.0, 6.0, 6.0, 6.0, 6.0, 6.0, 5.0], "bond_A": [2.1, 2.11, 2.107, 2.108, 2.108, 2.107, 2.11, 2.1], "bader_charge_e": [1.67, 1.71, 1.74, 1.73, 1.73, 1.74, 1.71, 1.67]}, "spacings_between_them_A": [2.053, 2.117, 2.104, 2.107, 2.104, 2.117, 2.053], "their_changes_from_the_crystal's_percent": [-2.6, 0.4, -0.2, -0.1, -0.2, 0.4, -2.6], "each_face's_anions_and_any_foreign_ones_inside": {"top": ["1 N on 5 cations at 2.11 Å, -1.65 e"], "bottom": ["1 N on 5 cations at 2.11 Å, -1.65 e"]}, "cell_A": [[2.982, 0.0, 0.0], [0.0, 2.982, 0.0], [0.0, 0.0, 28.8]], "fractional_positions": {"N": "0.4997 0.5024 0.7563; 0.9997 0.0023 0.6827; 0.4995 0.5021 0.6098; 0.9993 0.0019 0.5366; 0.4990 0.5016 0.4634; 0.9987 0.0014 0.3902; 0.4985 0.5013 0.3173; 0.9985 0.0013 0.2437", "Ga": "0.9997 0.0024 0.7545; 0.4996 0.5023 0.6832; 0.9995 0.0021 0.6097; 0.4993 0.5018 0.5366; 0.9990 0.0016 0.4634; 0.4988 0.5014 0.3903; 0.9986 0.0014 0.3168; 0.4984 0.5014 0.2455"}}, "run_times": ["a crystal's r²SCAN+rVV10 relaxation in VASP, with steps from PET-MAD, 2 runs (2 to 4 atoms): 236 to 391 s each on 8 vCPUs (AMD EPYC).", "a search of the faces with the learned potential PET-MAD, 2 runs (16 atoms): 37 to 86 s each on 16 vCPUs (AMD EPYC).", "a film's r²SCAN+rVV10 relaxation in VASP, with steps from PET-MAD (16 atoms): 287 s on 16 vCPUs (Intel Xeon).", "a film's single points in VASP, in r²SCAN+rVV10, r²SCAN, PBEsol and the LDA, with Bader's charges by critic2 (16 atoms): 365 s on 16 vCPUs (AMD EPYC).", "a film's one-shot HSE06 single point in VASP, after one in r²SCAN+rVV10 (16 atoms): 670 s on 16 vCPUs (AMD EPYC).", "a crystal's single points in VASP, in r²SCAN+rVV10, r²SCAN, PBEsol and the LDA, with Bader's charges by critic2, 3 runs (2 to 4 atoms): 108 to 286 s each on 8 vCPUs (AMD EPYC).", "a crystal's one-shot HSE06 single point in VASP, after one in r²SCAN+rVV10, 3 runs (2 to 4 atoms): 308 to 348 s each on 8 vCPUs (AMD EPYC)."]}